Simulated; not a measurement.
{"material": "amorphous Co₆₄B₂₆Ta₁₀", "nominal_atomic_percent": {"B": 26.0, "Co": 64.0, "Ta": 10.0}, "how_its_cells_were_made": "The learned potential PET-OMat-S 1.0 cooled 4 melts of about 100 atoms (starting temperature 3200 to 4000 K) at 88 to 110 K/ps, with its pressure corrected to DFT's, to 45% of their starting temperature, and then to 300 K in a few ps. VASP, in r²SCAN at one k-point, with collinear spin from a ferromagnetic start, then relaxed each glass's atoms and volume at 0 K. So fast a quench leaves more disorder than a real glass has, and the composition may really crystallise or unmix.", "cell": "Number 3 of 4. One cell's values scatter about the glass's.", "atoms_in_the_cell": {"B": 26, "Co": 64, "Ta": 10}, "structure": {"method": "A learned potential's quench, relaxed in r²SCAN by VASP.", "cubic_cell_side_angstrom": 9.997, "positions_angstrom": {"B": [[9.45, 5.85, 2.58], [2.92, 7.36, 5.28], [6.67, 4.22, 7.75], [3.11, 7.09, 9.38], [4.89, 4.22, 0.31], [6.39, 7.16, 0.18], [4.71, 9.44, 7.77], [8.08, 5.18, 7.9], [7.17, 8.28, 1.36], [8.43, 2.8, 3.6], [1.85, 0.71, 2.69], [1.19, 3.72, 7.86], [4.17, 0.39, 0.86], [7.91, 6.51, 4.9], [9.09, 0.41, 5.74], [9.87, 8.39, 0.1], [7.19, 9.65, 5.59], [0.13, 8.45, 4.15], [7.15, 9.41, 2.66], [6.33, 0.04, 8.6], [1.56, 3.57, 1.72], [4.47, 5.63, 2.53], [2.73, 3.8, 5.18], [5.07, 7.11, 5.77], [4.15, 2.15, 7.3], [0.54, 9.55, 2.83]], "Co": [[6.45, 6.52, 2.21], [8.72, 8.35, 5.69], [6.45, 2.99, 3.98], [0.49, 7.52, 2.12], [3.69, 7.88, 7.08], [6.78, 5.1, 9.83], [5.5, 3.62, 6.17], [8.16, 0.09, 7.51], [5.67, 0.72, 6.57], [7.76, 8.9, 9.5], [9.63, 2.33, 7.43], [9.93, 2.09, 4.92], [2.18, 2.62, 3.45], [3.11, 3.89, 7.23], [3.71, 5.57, 5.77], [0.08, 0.27, 9.32], [0.45, 2.99, 9.87], [9.94, 6.38, 4.49], [1.22, 8.17, 5.92], [6.09, 0.41, 4.0], [9.76, 8.14, 8.06], [4.92, 2.16, 2.25], [4.27, 4.02, 3.96], [8.91, 9.42, 1.51], [8.32, 7.59, 3.16], [1.85, 2.21, 6.18], [6.73, 5.96, 6.46], [7.93, 5.02, 3.42], [4.24, 6.95, 3.87], [5.01, 3.47, 8.57], [7.42, 1.57, 2.28], [0.54, 5.15, 1.16], [4.68, 6.19, 0.58], [6.87, 2.12, 7.92], [6.24, 8.36, 7.08], [9.91, 5.15, 8.78], [8.72, 0.05, 3.85], [2.22, 8.33, 3.57], [2.02, 8.83, 8.41], [6.19, 0.22, 0.78], [1.15, 6.94, 9.8], [8.26, 1.41, 9.93], [3.5, 4.11, 1.76], [6.45, 7.96, 4.61], [4.21, 9.11, 4.98], [8.27, 3.53, 9.0], [7.63, 6.99, 8.42], [7.58, 1.72, 5.54], [3.67, 0.4, 2.91], [2.79, 6.81, 1.62], [0.66, 0.19, 6.95], [8.61, 6.79, 0.73], [4.63, 1.03, 9.01], [0.94, 4.4, 5.87], [1.61, 0.37, 4.67], [5.95, 5.45, 4.4], [4.66, 8.5, 9.52], [9.27, 6.3, 6.7], [6.29, 2.61, 0.32], [2.66, 1.86, 1.08], [3.21, 0.3, 6.83], [6.0, 4.24, 2.07], [0.07, 4.01, 3.39], [8.41, 3.81, 1.39]], "Ta": [[4.09, 1.77, 4.93], [2.08, 9.22, 0.89], [9.98, 1.74, 2.04], [8.35, 4.1, 5.71], [4.86, 5.94, 8.12], [1.79, 6.25, 7.4], [2.1, 5.45, 3.53], [2.56, 4.63, 9.62], [4.89, 8.5, 2.18], [2.1, 1.63, 8.64]]}}, "density": {"method": "The volume that VASP's r²SCAN gave after the learned potential's quench.", "known_error": "Against 31 measured amorphous metals it was 3% high on average, and its root-mean-square error in a change was 9%.", "g_per_cm3": 9.74}}